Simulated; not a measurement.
{"formula": "Ti4InSnN2", "space_group": "P-6m2", "property": "Bader charges", "method": {"name": "r²SCAN, with Bader's analysis of the density", "program": "our DFT code", "known_error": "In our tests on over 100 crystals, our DFT code's and VASP's mean charges of an element differed by 0.01 e in the median, and by about 0.3 e at most, in perchlorates, where our DFT code's match a calculation with all the electrons."}, "notes": ["A Bader charge is not an oxidation state: in a salt it's usually smaller, and in an alloy it also counts how the atoms share the space.", "Our own script averages the atoms' charges, and gives any maximum of the density on a bond between two like atoms of a non-metal or metalloid to those atoms.", "Electrons between the atoms, as in an electride, count as an atom's unless the density has a maximum there.", "The values leave out spin–orbit coupling."], "values": {"mean_charges_e": {"Ti": 1.42, "In": -0.87, "Sn": -0.93, "N": -1.95}, "mean_basin_volumes_Å3": {"Ti": 10.2, "In": 24.8, "Sn": 24.7, "N": 12.0}}, "structure": {"cell": {"a": 3.085, "c": 13.88}, "sites": [["Ti", "2g", 0, 0, 0.3335], ["Ti", "2h", "1/3", "2/3", 0.1722], ["In", "1a", 0, 0, 0], ["Sn", "1d", "1/3", "2/3", 0.5], ["N", "2i", "2/3", "1/3", 0.251]], "relaxed_in": "r²SCAN", "starting_structure": "a calculated one from the Open Quantum Materials Database"}, "ground_state": {"method": "r²SCAN", "program": "our DFT code", "energy_above_hull_meV_per_atom": 9, "magnetic_order": "none"}, "run_times": {"this_property": ["Our DFT code, r²SCAN single point with Bader charges (8 atoms, 1,024 k-points): 24 s on 4 vCPUs (AMD EPYC)."]}}